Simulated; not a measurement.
{"formula": "La3Au2Ga9", "space_group": "Immm", "property": "optical response and colour of a metal", "method": {"name": "r²SCAN", "program": "dft", "known_error": "In our tests on 21 metals, its reflectance near 633 nm missed the measured one by 4 percentage points in the median, but by 19 to 28 in copper, TiN and AuAl₂, and in an earlier test by 38 in VN."}, "notes": ["The spectrum is that of independent particles, without local fields or spin–orbit coupling. The free electrons' damping isn't calculated, but taken as 0.1 eV. The transitions between bands are smeared by 0.1 eV, and their lifetimes, which would smooth peaks and dips, are left out.", "A reflectance is a flat surface's at normal incidence, and the colour is that of its mirror reflection in daylight. They and ε are means over polarisations. The film is free-standing and has that mean ε, and the sunlight is AM1.5G. The sphere is far smaller than the wavelength, and a value for a range is a mean over photon energy.", "r²SCAN misplaces the f levels of La, so the transitions from or to them are unreliable.", "The lowest plasmon is taken as the first energy at which ε₁ rises through zero with an ε₂ under 2, or under 5 if that zero is sharp. The strongest peak of energy loss can lie far higher. Over 8 eV ε₁ often grazes zero, so the plasmon can be many eV wide, and another zero could have counted. Its energy hasn't been tested against measurement."], "structure": {"cell": {"a": 4.383, "b": 10.158, "c": 12.896}, "sites": [["La", "2a", 0, 0, 0], ["La", "4i", 0, 0, 0.3214], ["Au", "4h", 0, 0.2269, 0.5], ["Ga", "2d", 0.5, 0, 0.5], ["Ga", "8l", 0, 0.2703, 0.1381], ["Ga", "8l", 0, 0.3727, 0.3313]], "relaxed_in": "r²SCAN", "starting_structure": "a calculated one from the Alexandria database"}, "values": {"unscreened_plasma_energy_of_free_electrons_eV": 3.89, "least_unscreened_plasma_energy_over_polarisations_eV": 3.34, "polarisation_of_plasmon_and_onset": "along b", "lowest_plasmon_eV": 13.53, "interband_onset_eV": null, "reflectance_percent": {"450 nm": 60, "550 nm": 61, "633 nm": 62, "650 nm": 61}, "permittivity_at_633_nm": {"ε1": -2.6, "ε2": 29}, "interband_ε2": {"0.5 eV": 76, "0.75 eV": 50, "1 eV": 37, "1.25 eV": 31, "1.5 eV": 30, "2 eV": 28, "3 eV": 16, "5 eV": 7.3}, "plasmonic_quality_−ε1/ε2_at_633_nm": 0.09, "colour_CIELAB": {"L*": 82, "a*": 0, "b*": 1, "C*": 1}, "sunlight_absorbed_by_an_opaque_piece_percent": 37, "daylight_through_a_10_nm_film_percent": 17, "width_of_hyperbolic_range_eV": 0.0, "absorption_of_a_small_sphere_in_water_um2_per_um3": {"400 to 700 nm": 13, "700 to 1350 nm": 4.3}, "mean_interband_ε2_from_800_to_2500_nm": 41}, "ground_state": {"method": "r²SCAN", "program": "dft", "energy_above_hull_meV_per_atom": 82, "magnetic_order": "none"}, "notes_on_the_results": {"notes": ["The free electrons' plasma energy is 3.89 eV (4.1 along a, 4.2 along b and 3.3 along c). The plasmon is given for light polarised along b, where the crystal conducts best. With the transitions between bands, the lowest plasmon lies at 13.53 eV, where that polarisation's ε₁ rises through zero and ε₂, with the free electrons' part, is 0.44.", "For light polarised along b, the ε₂ of the transitions between bands is already over 1 at 0.3 eV, the lowest energy that is looked at, so no onset is given. A clear window, in which it stays under 1 just above the plasmon, is looked for only where the plasmon lies under 5 eV.", "At 633 nm, by axis, ε is 0.54 + 31i along a, −7.2 + 22i along b and −1.3 + 34i along c. Depending on the polarisation, it reflects 60% along a, 62% along b and 62% along c, a contrast of 2 points.", "The absorption of a small sphere of it in water has no strong, clear peak between 0.5 and 5 eV, but rises to 72 μm² per μm³ by 5 eV. The sphere's plasmon needs ε₁ near −3.5 and a small ε₂.", "From 1.15 eV to 1.97 eV, ε₁ is negative for one polarisation and positive for another. But to count as hyperbolic it has to be larger in size than ε₂ in both, and no such range is 0.05 eV wide. Within that stretch it comes nearest at 1.48 eV, where ε is 8.1 + 28i along a, −10 + 28i along b and 4.7 + 36i along c."]}, "run_times": {"this_property": ["r²SCAN single point with independent-particle optics (14 atoms, 288 k-points, 144-point k-mesh for the optics, 214 bands, k·p interpolation between the k-points): 76 s on 16 vCPUs (Intel Xeon)."]}}